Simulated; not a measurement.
{"material": "TiAl₃ on AlGaAs₂(001)", "family": "metallic compounds on III–V and II–VI semiconductors", "design": {"semiconductor": "AlGaAs2", "face": "(001)", "contact": "TiAl3"}, "name": "TiAl₃ on AlGaAs₂(001)", "semiconductor": "AlGaAs2", "semiconductor_face": "(001)", "contact": "TiAl3", "contact_structure": "D0₂₂", "contact_space_group": "I4/mmm", "spin": "none, so any magnetic order is left out", "terminating_element": null, "segregated_element": null, "method": "Periodic cells of alternating semiconductor and contact, each with two interfaces and its own orientation of the contact, which takes the strain. The learned potential PET-MAD chose each cell's endings and arrangement. Our DFT code then relaxed all but the semiconductor's middle in r²SCAN (PAW, 480 eV). A barrier joins r²SCAN's Fermi level to the bulk's HSE06 band edges through the electrostatic potential in that middle, with spin–orbit coupling in the valence edge. It and the interface energy are means of the cell's two interfaces. The interface energy is against the bulk semiconductor and the strained contact, whose strain energy is the learned potential's, at the chemical potentials given, which are in the middle of any range that is left free, and against the pure element for any added atoms. That with no reservoir has each cell at the potentials that favour it least, of those that the two crystals allow with the difference between the two mixed elements held as given. A relaxation has settled once its forces are under 0.12 eV/Å and the next step promises under 0.03 eV, or once they are under 0.35 eV/Å and two steps have gained under 0.03 eV.", "check_against_measurements": {"summary": "This method failed its comparison with measurements on such contacts. Against 47 published barriers of cleanly laid contacts on III–V crystals, nearly all pure metals and two on an antimony-covered face, it was 0.30 eV off (root mean square), and 0.19 eV too low on average. The difference between two contacts on one crystal was 0.22 eV off, which is worse than the 0.17 eV of predicting none, though the difference between two semiconductors under one metal did beat that. These compounds, the ordered alloys and interface energies are unchecked. So these values are this method's, and aren't known to be a real contact's.", "properties": {}}, "notes": ["arsenic's chemical potential is against its layers as r²SCAN relaxed them, which lie much further apart than in grey arsenic", "every interface is clean and at 0 K; the search lets the outer 3 to 4 Å of each crystal mix, which for a reactive metal can take up most or all of the contact, as that may be only 11 Å thick", "the search is short and can miss the lowest arrangement, and the barriers have no image lowering or band bending", "the k-mesh is shifted to leave out the zone's centre, so states at a band's very edge aren't sampled; a negative barrier means that the Fermi level lies in the band, and its size is rough", "VASP supplied the band edges' small steps from the k-mesh to the true extrema, and the spin–orbit shift", "the two mixed elements' chemical potentials differ as the energies of formation of AlAs and GaAs do, or as nearly as the contact allows", "AlGaAs₂ is an ordered crystal, which stands for the alloy with equal parts", "a parent compound's calculated gap is 0.2 to 0.4 eV too narrow, so this crystal's is probably narrower than the real alloy's"], "caution": "Some of these results are doubtful; see the notes after them.", "electron_barrier_eV": 0.52, "hole_barrier_eV": 1.22, "hse06_band_gap_eV": 1.74, "interface_energy_J_per_m2": 0.92, "interface_energy_with_no_reservoir_J_per_m2": 1.11, "values_are": "means over the cells", "cells_without_a_result": 0, "barrier_standard_error_eV": 0.08, "barrier_standard_error_is": "from the 0.14 eV by which such a contact's cells usually scatter", "chemical_potentials_against_the_elements_eV": {"Al": -0.46, "Ga": -0.12, "As": -0.78, "Ti": -0.35}, "cells": [{"contact_face": "(001)", "contact_strains_percent": [5.0, 5.0], "area_angstrom2": 64.5, "formula": "Al56As36Ga16Ti18", "electron_barrier_eV": 0.55, "hole_barrier_eV": 1.19, "interface_energy_J_per_m2": 0.61, "rough_electron_barriers_at_the_semiconductors_upper_and_lower_faces_from_the_field_in_its_middle_eV": [0.6, 0.5], "k_mesh": [4, 4, 1], "largest_force_eV_per_angstrom": 0.069, "relaxation_settled": true, "thickest_mixed_layer_angstrom": 0.2, "contact_atoms": 58, "contact_atoms_over_3.6_angstrom_from_the_semiconductors": 40, "structure_from_the_learned_potential": {"lattice_angstrom": [[8.029, 0.0, 0.0], [0.0, 8.029, 0.0], [-0.0, -0.01, 39.29]], "species": ["Al", "Al", "Al", "Al", "Al", "Al", "Al", "Al", "Al", "Al", "Al", "Al", "Ti", "Ti", "Ti", "Ti", "As", "As", "As", "As", "Ti", "Al", "Al", "Al", "Al", "As", "As", "As", "As", "Ga", "Ga", "Ga", "Ga", "As", "As", "As", "As", "Al", "Al", "Al", "Al", "As", "As", "As", "As", "Ga", "Ga", "Ga", "Ga", "As", "As", "As", "As", "Al", "Al", "Al", "Al", "As", "As", "As", "As", "Ga", "Ga", "Ga", "Ga", "As", "As", "As", "As", "Al", "Al", "Al", "Al", "As", "As", "As", "As", "Ga", "Ga", "Ga", "Ga", "Ti", "As", "As", "As", "As", "Ti", "Ti", "Ti", "Ti", "Al", "Al", "Al", "Al", "Al", "Al", "Al", "Al", "Al", "Al", "Al", "Al", "Ti", "Ti", "Ti", "Ti", "Al", "Al", "Al", "Al", "Al", "Al", "Al", "Al", "Al", "Al", "Al", "Al", "Ti", "Ti", "Ti", "Ti", "Al", "Al", "Al", "Al"], "cartesian_positions_angstrom": [[8.03, 2.012, -15.528], [2.02, 0.008, -15.482], [6.006, 0.008, -15.482], [6.007, 4.013, -15.482], [2.02, 4.013, -15.482], [4.015, 2.013, -15.477], [4.015, 6.027, -15.457], [8.029, 6.028, -15.439], [6.0, 2.013, -13.509], [2.031, 2.012, -13.511], [1.997, 6.028, -13.464], [6.034, 6.027, -13.466], [8.028, 0.052, -13.355], [8.028, 3.967, -13.352], [4.015, 8.015, -13.3], [4.015, 4.037, -13.299], [6.048, 0.038, -11.465], [1.986, 3.989, -11.465], [6.046, 3.991, -11.464], [1.984, 0.038, -11.467], [8.031, 2.01, -11.421], [6.053, 6.03, -9.99], [1.985, 6.03, -9.99], [2.144, 2.014, -9.878], [5.889, 2.015, -9.877], [4.019, 6.027, -8.596], [0.004, 6.025, -8.565], [-0.0, 2.009, -8.561], [4.017, 2.012, -8.396], [0.003, 4.039, -7.126], [0.002, 8.011, -7.125], [4.017, 7.955, -7.071], [4.017, 4.098, -7.07], [6.035, -0.003, -5.68], [6.035, 4.018, -5.681], [2.0, -0.003, -5.681], [2.0, 4.018, -5.681], [6.022, 6.022, -4.256], [6.022, 2.007, -4.256], [2.007, 6.022, -4.256], [2.007, 2.007, -4.256], [0.0, 6.022, -2.844], [0.0, 2.007, -2.844], [4.015, 6.022, -2.844], [4.015, 2.007, -2.844], [0.0, 0.0, -1.422], [0.0, 4.015, -1.422], [4.015, 0.0, -1.422], [4.015, 4.015, -1.422], [6.022, 0.0, 0.0], [6.022, 4.015, 0.0], [2.007, 0.0, 0.0], [2.007, 4.015, 0.0], [6.022, 6.022, 1.411], [6.022, 2.007, 1.411], [2.007, 6.022, 1.411], [2.007, 2.007, 1.411], [0.0, 6.022, 2.822], [0.0, 2.007, 2.822], [4.015, 6.022, 2.822], [4.015, 2.007, 2.822], [0.0, 0.0, 4.245], [0.0, 4.015, 4.245], [4.015, 0.0, 4.245], [4.015, 4.015, 4.245], [6.024, -0.01, 5.682], [6.024, 4.018, 5.682], [2.006, -0.011, 5.683], [2.006, 4.018, 5.682], [1.933, 2.004, 7.066], [6.088, 2.004, 7.066], [6.03, 6.019, 7.108], [1.993, 6.018, 7.108], [4.01, 1.996, 8.409], [8.026, 6.013, 8.528], [4.012, 6.01, 8.532], [8.026, 1.999, 8.572], [4.019, 0.138, 9.89], [4.016, 3.855, 9.89], [8.029, 4.036, 9.959], [0.001, 7.991, 9.958], [4.011, 6.014, 11.344], [2.01, 4.022, 11.486], [6.022, 8.001, 11.488], [6.019, 4.023, 11.486], [2.009, 8.005, 11.487], [6.037, 1.999, 13.289], [1.994, 1.998, 13.289], [5.959, 6.012, 13.334], [2.071, 6.015, 13.335], [8.03, 8.008, 13.466], [8.03, 4.021, 13.468], [4.016, 0.012, 13.513], [4.015, 3.988, 13.512], [8.03, 6.016, 15.424], [8.03, 1.999, 15.446], [4.015, 1.999, 15.469], [6.015, 3.996, 15.478], [6.015, 0.006, 15.478], [2.013, 3.996, 15.478], [2.012, 0.007, 15.479], [4.014, 6.015, 15.515], [8.03, 4.011, 17.539], [8.03, 8.021, 17.54], [4.015, 4.005, 17.559], [4.015, 8.026, 17.559], [2.005, 2.003, 17.567], [2.001, 6.017, 17.569], [6.022, 2.003, 17.567], [6.026, 6.017, 17.568], [2.004, 4.011, 19.64], [2.004, 8.023, 19.64], [6.022, 4.011, 19.64], [6.022, 8.023, 19.64], [8.028, 2.001, 19.636], [8.027, 6.016, 19.641], [4.013, 2.001, 19.643], [4.013, 6.016, 19.647], [6.025, 6.017, 21.744], [6.019, 2.002, 21.727], [2.004, 6.017, 21.744], [2.01, 2.002, 21.727], [8.028, 4.017, 21.719], [8.028, 8.02, 21.718], [4.013, 4.012, 21.721], [4.013, 8.025, 21.721]]}, "structure_relaxed_in_r2scan": {"lattice_angstrom": [[8.029, 0.0, 0.0], [0.0, 8.029, 0.0], [0.002, -0.008, 39.258]], "species": ["Al", "Al", "Al", "Al", "Al", "Al", "Al", "Al", "Al", "Al", "Al", "Al", "Ti", "Ti", "Ti", "Ti", "As", "As", "As", "As", "Ti", "Al", "Al", "Al", "Al", "As", "As", "As", "As", "Ga", "Ga", "Ga", "Ga", "As", "As", "As", "As", "Al", "Al", "Al", "Al", "As", "As", "As", "As", "Ga", "Ga", "Ga", "Ga", "As", "As", "As", "As", "Al", "Al", "Al", "Al", "As", "As", "As", "As", "Ga", "Ga", "Ga", "Ga", "As", "As", "As", "As", "Al", "Al", "Al", "Al", "As", "As", "As", "As", "Ga", "Ga", "Ga", "Ga", "Ti", "As", "As", "As", "As", "Ti", "Ti", "Ti", "Ti", "Al", "Al", "Al", "Al", "Al", "Al", "Al", "Al", "Al", "Al", "Al", "Al", "Ti", "Ti", "Ti", "Ti", "Al", "Al", "Al", "Al", "Al", "Al", "Al", "Al", "Al", "Al", "Al", "Al", "Ti", "Ti", "Ti", "Ti", "Al", "Al", "Al", "Al"], "cartesian_positions_angstrom": [[8.028, 2.009, -15.523], [2.025, -0.015, -15.456], [6.002, -0.015, -15.456], [6.002, 4.032, -15.456], [2.024, 4.033, -15.456], [4.013, 2.01, -15.486], [4.013, 6.024, -15.444], [8.028, 6.024, -15.398], [6.005, 2.009, -13.589], [2.022, 2.009, -13.591], [2.001, 6.023, -13.473], [6.027, 6.024, -13.474], [8.028, 0.048, -13.333], [8.028, 3.969, -13.333], [4.014, 8.003, -13.261], [4.014, 4.044, -13.261], [6.045, 0.036, -11.469], [1.983, 3.983, -11.469], [6.045, 3.984, -11.469], [1.983, 0.035, -11.47], [8.029, 2.01, -11.403], [6.048, 6.024, -10.014], [1.983, 6.024, -10.014], [2.184, 2.009, -9.891], [5.843, 2.01, -9.892], [4.015, 6.024, -8.586], [0.001, 6.023, -8.559], [-0.001, 2.008, -8.585], [4.014, 2.009, -8.362], [0.001, 4.025, -7.144], [0.001, 8.02, -7.144], [4.015, 7.943, -7.059], [4.015, 4.104, -7.059], [6.04, -0.004, -5.675], [6.04, 4.02, -5.676], [1.99, -0.004, -5.675], [1.99, 4.02, -5.676], [6.022, 6.022, -4.256], [6.022, 2.007, -4.256], [2.007, 6.022, -4.256], [2.007, 2.007, -4.256], [0.0, 6.022, -2.844], [0.0, 2.007, -2.844], [4.015, 6.022, -2.844], [4.015, 2.007, -2.844], [0.0, 0.0, -1.422], [0.0, 4.015, -1.422], [4.015, 0.0, -1.422], [4.015, 4.015, -1.422], [6.022, 0.0, 0.0], [6.022, 4.015, 0.0], [2.007, 0.0, 0.0], [2.007, 4.015, 0.0], [6.022, 6.022, 1.411], [6.022, 2.007, 1.411], [2.007, 6.022, 1.411], [2.007, 2.007, 1.411], [0.0, 6.022, 2.822], [0.0, 2.007, 2.822], [4.015, 6.022, 2.822], [4.015, 2.007, 2.822], [0.0, 0.0, 4.245], [0.0, 4.015, 4.245], [4.015, 0.0, 4.245], [4.015, 4.015, 4.245], [6.024, -0.014, 5.669], [6.024, 4.023, 5.669], [2.005, -0.014, 5.669], [2.005, 4.023, 5.669], [1.931, 2.004, 7.065], [6.096, 2.004, 7.065], [6.034, 6.018, 7.116], [1.994, 6.018, 7.115], [4.013, 2.002, 8.399], [8.029, 6.017, 8.528], [4.014, 6.016, 8.523], [8.028, 2.002, 8.564], [4.016, 0.152, 9.903], [4.015, 3.85, 9.904], [8.03, 4.035, 9.992], [0.001, 7.998, 9.992], [4.015, 6.015, 11.337], [2.006, 4.025, 11.518], [6.025, 8.006, 11.518], [6.024, 4.025, 11.518], [2.007, 8.006, 11.518], [6.047, 2.001, 13.278], [1.984, 2.0, 13.278], [5.947, 6.015, 13.328], [2.085, 6.015, 13.328], [8.03, 8.008, 13.482], [8.03, 4.023, 13.483], [4.016, 0.017, 13.568], [4.016, 3.985, 13.569], [8.03, 6.015, 15.4], [8.03, 2.001, 15.454], [4.015, 2.001, 15.489], [6.032, 3.991, 15.469], [6.032, 0.011, 15.469], [1.999, 3.991, 15.469], [1.999, 0.011, 15.468], [4.016, 6.016, 15.522], [8.03, 4.018, 17.536], [8.03, 8.013, 17.537], [4.016, 4.0, 17.549], [4.016, 8.031, 17.549], [1.997, 2.001, 17.576], [2.01, 6.016, 17.563], [6.034, 2.001, 17.576], [6.022, 6.016, 17.563], [2.005, 4.011, 19.637], [2.005, 8.02, 19.637], [6.026, 4.011, 19.637], [6.027, 8.02, 19.637], [8.03, 2.001, 19.647], [8.031, 6.016, 19.634], [4.016, 2.001, 19.639], [4.016, 6.016, 19.626], [6.033, 6.016, 21.736], [6.016, 2.001, 21.727], [1.999, 6.016, 21.736], [2.015, 2.001, 21.728], [8.03, 4.01, 21.706], [8.03, 8.022, 21.706], [4.016, 4.02, 21.694], [4.016, 8.012, 21.694]]}}, {"contact_face": "(100)", "contact_strains_percent": [5.0, -6.2], "area_angstrom2": 64.5, "formula": "Al57As36Ga17Ti15", "electron_barrier_eV": 0.42, "hole_barrier_eV": 1.32, "interface_energy_J_per_m2": 0.95, "rough_electron_barriers_at_the_semiconductors_upper_and_lower_faces_from_the_field_in_its_middle_eV": [0.56, 0.29], "k_mesh": [4, 4, 1], "largest_force_eV_per_angstrom": 0.072, "relaxation_settled": true, "thickest_mixed_layer_angstrom": 2.0, "contact_atoms": 56, "contact_atoms_over_3.6_angstrom_from_the_semiconductors": 36, "structure_from_the_learned_potential": {"lattice_angstrom": [[8.029, 0.0, 0.0], [0.0, 8.029, 0.0], [4.003, 0.001, 37.97]], "species": ["Al", "Al", "Al", "Al", "Ti", "Ti", "Al", "Al", "Al", "Al", "Ti", "Ti", "Al", "Al", "Al", "Al", "As", "As", "As", "As", "Al", "Al", "Al", "Al", "As", "As", "As", "As", "Ga", "Ga", "Ga", "Ga", "As", "As", "As", "As", "Al", "Al", "Al", "Al", "As", "As", "As", "As", "Ga", "Ga", "Ga", "Ga", "As", "As", "As", "As", "Al", "Al", "Al", "Al", "As", "As", "As", "As", "Ga", "Ga", "Ga", "Ga", "As", "As", "As", "As", "Al", "Al", "Al", "Al", "As", "As", "As", "As", "Ga", "Ga", "Ga", "Ga", "As", "As", "Ti", "As", "As", "Al", "Al", "Ti", "Ti", "Al", "Al", "Al", "Ga", "Ti", "Ti", "Al", "Al", "Al", "Al", "Al", "Al", "Al", "Al", "Al", "Al", "Ti", "Ti", "Al", "Al", "Al", "Al", "Al", "Al", "Ti", "Ti", "Al", "Al", "Al", "Al", "Al", "Al", "Ti", "Ti", "Al", "Al"], "cartesian_positions_angstrom": [[2.018, 0.026, -15.096], [6.032, 0.026, -15.096], [6.032, 3.992, -15.097], [2.018, 3.992, -15.096], [0.014, 6.023, -15.059], [4.028, 6.022, -15.058], [4.027, 2.009, -14.998], [0.012, 2.009, -14.997], [6.035, 6.02, -13.254], [2.021, 6.02, -13.254], [6.034, 2.007, -13.132], [2.02, 2.007, -13.132], [4.025, 8.001, -13.13], [0.01, 8.001, -13.13], [4.025, 4.042, -13.126], [0.01, 4.042, -13.126], [6.034, 4.021, -11.397], [2.019, 4.021, -11.397], [6.03, 0.004, -11.398], [2.015, 0.004, -11.398], [2.01, 6.029, -9.93], [6.024, 6.029, -9.93], [6.024, 2.014, -9.909], [2.009, 2.014, -9.909], [8.033, 6.027, -8.537], [4.018, 6.027, -8.537], [0.003, 2.012, -8.53], [4.017, 2.012, -8.531], [0.002, 8.036, -7.09], [4.017, 8.036, -7.09], [0.002, 4.018, -7.089], [4.017, 4.018, -7.09], [6.024, -0.001, -5.683], [6.024, 4.016, -5.683], [2.01, -0.001, -5.683], [2.01, 4.016, -5.683], [6.022, 6.022, -4.256], [6.022, 2.007, -4.256], [2.007, 6.022, -4.256], [2.007, 2.007, -4.256], [0.0, 6.022, -2.844], [0.0, 2.007, -2.844], [4.015, 6.022, -2.844], [4.015, 2.007, -2.844], [0.0, 0.0, -1.422], [0.0, 4.015, -1.422], [4.015, 0.0, -1.422], [4.015, 4.015, -1.422], [6.022, 0.0, 0.0], [6.022, 4.015, 0.0], [2.007, 0.0, 0.0], [2.007, 4.015, 0.0], [6.022, 6.022, 1.411], [6.022, 2.007, 1.411], [2.007, 6.022, 1.411], [2.007, 2.007, 1.411], [0.0, 6.022, 2.822], [0.0, 2.007, 2.822], [4.015, 6.022, 2.822], [4.015, 2.007, 2.822], [0.0, 0.0, 4.245], [0.0, 4.015, 4.245], [4.015, 0.0, 4.245], [4.015, 4.015, 4.245], [6.026, -0.006, 5.685], [6.025, 4.014, 5.685], [2.004, -0.007, 5.684], [2.005, 4.013, 5.685], [1.947, 2.003, 7.074], [6.075, 2.004, 7.075], [1.982, 6.019, 7.094], [6.042, 6.019, 7.095], [4.01, 1.985, 8.433], [4.011, 6.003, 8.506], [8.027, 6.019, 8.537], [8.026, 2.013, 8.572], [4.015, 3.902, 9.871], [4.019, 0.079, 9.886], [8.03, 8.009, 9.959], [8.028, 4.043, 9.979], [2.042, 3.974, 11.479], [5.983, 3.973, 11.48], [4.007, 6.021, 11.506], [6.013, 0.029, 11.506], [2.015, 0.032, 11.506], [6.102, 6.001, 13.249], [1.918, 6.002, 13.254], [6.078, 2.016, 13.312], [1.949, 2.017, 13.312], [4.009, 0.043, 13.394], [8.025, 0.008, 13.399], [4.01, 3.969, 13.397], [8.026, 3.98, 13.51], [4.015, 6.019, 15.16], [8.027, 6.024, 15.227], [4.013, 2.005, 15.238], [6.009, 0.01, 15.263], [2.012, 0.01, 15.264], [5.997, 4.003, 15.282], [8.027, 1.977, 15.283], [2.025, 4.004, 15.283], [8.026, 8.021, 17.168], [4.012, 8.018, 17.153], [8.026, 4.02, 17.165], [4.012, 4.027, 17.163], [6.018, 2.006, 17.176], [2.01, 2.006, 17.176], [6.012, 6.025, 17.148], [2.013, 6.025, 17.147], [6.019, 4.013, 19.077], [2.005, 4.013, 19.077], [6.018, 0.006, 19.08], [2.006, 0.006, 19.08], [4.015, 6.023, 19.085], [8.03, 6.023, 19.072], [4.013, 2.009, 19.084], [8.028, 2.01, 19.089], [4.013, 8.036, 20.995], [8.027, 8.034, 20.993], [4.013, 4.013, 20.996], [8.027, 4.015, 20.994], [2.009, 2.009, 20.999], [6.022, 2.009, 20.999], [2.006, 6.025, 20.997], [6.023, 6.025, 20.997]]}, "structure_relaxed_in_r2scan": {"lattice_angstrom": [[8.029, 0.0, 0.0], [0.0, 8.029, 0.0], [4.007, 0.0, 37.972]], "species": ["Al", "Al", "Al", "Al", "Ti", "Ti", "Al", "Al", "Al", "Al", "Ti", "Ti", "Al", "Al", "Al", "Al", "As", "As", "As", "As", "Al", "Al", "Al", "Al", "As", "As", "As", "As", "Ga", "Ga", "Ga", "Ga", "As", "As", "As", "As", "Al", "Al", "Al", "Al", "As", "As", "As", "As", "Ga", "Ga", "Ga", "Ga", "As", "As", "As", "As", "Al", "Al", "Al", "Al", "As", "As", "As", "As", "Ga", "Ga", "Ga", "Ga", "As", "As", "As", "As", "Al", "Al", "Al", "Al", "As", "As", "As", "As", "Ga", "Ga", "Ga", "Ga", "As", "As", "Ti", "As", "As", "Al", "Al", "Ti", "Ti", "Al", "Al", "Al", "Ga", "Ti", "Ti", "Al", "Al", "Al", "Al", "Al", "Al", "Al", "Al", "Al", "Al", "Ti", "Ti", "Al", "Al", "Al", "Al", "Al", "Al", "Ti", "Ti", "Al", "Al", "Al", "Al", "Al", "Al", "Ti", "Ti", "Al", "Al"], "cartesian_positions_angstrom": [[2.015, 0.029, -15.095], [6.029, 0.029, -15.095], [6.029, 3.987, -15.094], [2.015, 3.987, -15.094], [0.007, 6.022, -15.069], [4.022, 6.022, -15.071], [4.022, 2.008, -14.993], [0.008, 2.009, -14.994], [6.031, 6.022, -13.277], [2.013, 6.022, -13.277], [6.03, 2.008, -13.11], [2.013, 2.008, -13.11], [4.021, 7.973, -13.169], [0.007, 7.974, -13.17], [4.021, 4.072, -13.169], [0.007, 4.069, -13.17], [6.024, 4.046, -11.406], [2.014, 4.046, -11.406], [6.024, -0.028, -11.406], [2.013, -0.028, -11.406], [2.007, 6.024, -9.909], [6.022, 6.024, -9.909], [6.02, 2.009, -9.952], [2.01, 2.009, -9.952], [8.029, 6.024, -8.51], [4.014, 6.024, -8.509], [0.0, 2.009, -8.543], [4.015, 2.009, -8.539], [0.001, 8.039, -7.1], [4.015, 8.038, -7.098], [0.0, 4.008, -7.1], [4.015, 4.009, -7.098], [6.023, 0.002, -5.675], [6.023, 4.013, -5.675], [2.007, 0.002, -5.675], [2.007, 4.013, -5.675], [6.022, 6.022, -4.256], [6.022, 2.007, -4.256], [2.007, 6.022, -4.256], [2.007, 2.007, -4.256], [0.0, 6.022, -2.844], [0.0, 2.007, -2.844], [4.015, 6.022, -2.844], [4.015, 2.007, -2.844], [0.0, 0.0, -1.422], [0.0, 4.015, -1.422], [4.015, 0.0, -1.422], [4.015, 4.015, -1.422], [6.022, 0.0, 0.0], [6.022, 4.015, 0.0], [2.007, 0.0, 0.0], [2.007, 4.015, 0.0], [6.022, 6.022, 1.411], [6.022, 2.007, 1.411], [2.007, 6.022, 1.411], [2.007, 2.007, 1.411], [0.0, 6.022, 2.822], [0.0, 2.007, 2.822], [4.015, 6.022, 2.822], [4.015, 2.007, 2.822], [0.0, 0.0, 4.245], [0.0, 4.015, 4.245], [4.015, 0.0, 4.245], [4.015, 4.015, 4.245], [6.024, -0.007, 5.665], [6.023, 4.016, 5.665], [2.005, -0.007, 5.665], [2.006, 4.016, 5.665], [1.95, 2.004, 7.079], [6.078, 2.004, 7.079], [1.987, 6.018, 7.094], [6.041, 6.018, 7.094], [4.014, 1.992, 8.434], [4.014, 6.006, 8.481], [8.028, 6.021, 8.506], [8.029, 2.016, 8.564], [4.014, 3.922, 9.875], [4.015, 0.065, 9.882], [8.03, 8.002, 9.965], [8.029, 4.054, 9.986], [2.039, 3.976, 11.49], [5.99, 3.975, 11.491], [4.014, 6.029, 11.518], [6.025, 0.054, 11.527], [2.004, 0.055, 11.526], [6.111, 6.003, 13.259], [1.917, 6.004, 13.259], [6.08, 2.024, 13.29], [1.949, 2.024, 13.29], [4.014, 0.048, 13.447], [8.029, 0.004, 13.437], [4.014, 3.975, 13.443], [8.029, 3.975, 13.548], [4.014, 6.021, 15.163], [8.029, 6.023, 15.221], [4.014, 2.006, 15.244], [6.012, 0.013, 15.277], [2.016, 0.013, 15.277], [5.997, 3.996, 15.299], [8.029, 1.968, 15.289], [2.031, 3.996, 15.299], [8.029, 8.022, 17.172], [4.014, 8.022, 17.162], [8.029, 4.014, 17.165], [4.014, 4.021, 17.173], [6.028, 2.005, 17.18], [2.0, 2.005, 17.18], [6.015, 6.024, 17.159], [2.014, 6.024, 17.159], [6.021, 4.007, 19.078], [2.007, 4.007, 19.078], [6.018, 0.008, 19.08], [2.01, 0.008, 19.08], [4.014, 6.023, 19.08], [8.029, 6.022, 19.076], [4.014, 2.007, 19.084], [8.029, 2.008, 19.094], [4.014, 8.031, 20.989], [8.029, 8.033, 20.99], [4.014, 4.014, 20.988], [8.029, 4.013, 20.992], [2.009, 2.008, 21.002], [6.019, 2.008, 21.002], [2.007, 6.022, 20.983], [6.022, 6.022, 20.983]]}}, {"contact_face": "(110)", "contact_strains_percent": [5.0, -0.5], "area_angstrom2": 96.7, "formula": "Al88As54Ga30Ti28", "electron_barrier_eV": 0.59, "hole_barrier_eV": 1.15, "interface_energy_J_per_m2": 1.21, "rough_electron_barriers_at_the_semiconductors_upper_and_lower_faces_from_the_field_in_its_middle_eV": [0.54, 0.64], "k_mesh": [6, 2, 1], "largest_force_eV_per_angstrom": 0.106, "relaxation_settled": true, "thickest_mixed_layer_angstrom": 2.6, "contact_atoms": 92, "contact_atoms_over_3.6_angstrom_from_the_semiconductors": 60, "structure_from_the_learned_potential": {"lattice_angstrom": [[4.015, 4.015, 0.0], [-12.044, 12.044, 0.0], [1.214, -3.034, 40.734]], "species": ["Al", "Ti", "Al", "Ti", "Al", "Al", "Ti", "Ti", "Al", "Al", "Al", "Al", "Al", "Al", "Al", "Al", "Ti", "Al", "Ga", "Ti", "Ti", "Al", "Ti", "Al", "Ga", "Al", "Ga", "Ga", "Ga", "As", "Al", "Ti", "As", "Ti", "As", "As", "As", "As", "Al", "Al", "Al", "Ga", "Al", "Al", "As", "As", "As", "As", "As", "As", "Ga", "Ga", "Ga", "Ga", "Ga", "Ga", "As", "As", "As", "As", "As", "As", "Al", "Al", "Al", "Al", "Al", "Al", "As", "As", "As", "As", "As", "As", "Ga", "Ga", "Ga", "Ga", "Ga", "Ga", "As", "As", "As", "As", "As", "As", "Al", "Al", "Al", "Al", "Al", "Al", "As", "As", "As", "As", "As", "As", "Ga", "Ga", "Ga", "Ga", "Ga", "Ga", "As", "As", "As", "As", "As", "As", "Al", "Al", "Al", "Al", "Al", "Al", "As", "As", "As", "As", "As", "As", "Ga", "Ga", "Ga", "Ga", "Ga", "Ga", "As", "As", "Ti", "Ti", "As", "As", "As", "As", "Al", "Ti", "Al", "Al", "Al", "Ti", "Ti", "Ti", "Al", "Al", "Al", "Al", "Al", "Al", "Al", "Al", "Ti", "Ti", "Ti", "Ti", "Al", "Al", "Al", "Al", "Al", "Al", "Al", "Al", "Al", "Al", "Al", "Al", "Al", "Al", "Al", "Al", "Ti", "Ti", "Ti", "Ti", "Al", "Al", "Al", "Al", "Al", "Al", "Al", "Al", "Al", "Al", "Al", "Al", "Ti", "Ti", "Ti", "Ti", "Al", "Al", "Al", "Al", "Al", "Al", "Al", "Al"], "cartesian_positions_angstrom": [[-2.342, 8.176, -16.933], [-4.358, 6.175, -16.947], [-1.316, 3.229, -16.881], [0.69, 5.23, -16.903], [-8.36, 14.216, -16.847], [-7.377, 9.196, -16.856], [-5.37, 11.204, -16.866], [-10.376, 12.221, -16.804], [3.132, 4.723, -15.611], [-2.802, 10.694, -15.61], [-4.872, 8.644, -15.597], [0.175, 7.728, -15.6], [-5.873, 13.683, -15.564], [1.186, 2.724, -15.523], [-1.835, 5.726, -15.514], [-7.871, 11.678, -15.472], [-2.326, 8.227, -14.2], [-4.258, 6.158, -14.203], [-5.245, 10.986, -14.159], [-8.296, 14.227, -14.123], [-1.299, 3.299, -14.119], [0.58, 5.376, -14.116], [-7.414, 9.157, -14.068], [-10.379, 12.18, -14.077], [-0.794, 0.826, -13.051], [-2.862, 10.628, -13.014], [-4.571, 8.599, -12.943], [1.072, 2.88, -12.897], [0.188, 7.832, -12.918], [-5.826, 13.56, -12.885], [-7.455, 11.549, -12.737], [-1.859, 5.91, -12.762], [-9.353, 12.788, -11.767], [-7.517, 15.059, -11.536], [-1.887, 8.038, -11.417], [-1.808, 3.893, -11.361], [-6.318, 8.339, -11.324], [2.123, 4.088, -10.955], [-5.935, 13.192, -10.147], [-6.06, 6.144, -10.0], [-2.008, 5.995, -9.916], [-6.104, 10.579, -9.852], [-2.074, 2.114, -9.727], [-9.982, 14.052, -9.719], [-7.855, 14.034, -8.595], [-8.113, 9.978, -8.607], [-4.048, 6.05, -8.576], [-4.035, 10.03, -8.578], [-0.002, 1.998, -8.434], [-0.079, 6.063, -8.42], [-8.038, 11.972, -7.146], [-7.995, 8.016, -7.122], [-4.035, 8.054, -7.124], [-7.977, 16.004, -7.069], [-4.068, 4.084, -7.062], [0.012, 4.028, -7.022], [-6.018, 12.03, -5.709], [-10.004, 12.05, -5.668], [-2.046, 8.04, -5.668], [-6.013, 8.029, -5.679], [2.041, 4.007, -5.668], [-2.031, 4.02, -5.671], [-6.022, 10.037, -4.256], [-10.037, 10.037, -4.256], [-2.007, 6.022, -4.256], [-6.022, 6.022, -4.256], [2.007, 2.007, -4.256], [-2.007, 2.007, -4.256], [-4.015, 10.037, -2.844], [-8.029, 10.037, -2.844], [0.0, 6.022, -2.844], [-4.015, 6.022, -2.844], [-8.029, 14.051, -2.844], [0.0, 2.007, -2.844], [-8.029, 8.029, -1.422], [-8.029, 12.044, -1.422], [-4.015, 4.015, -1.422], [-4.015, 8.029, -1.422], [0.0, 0.0, -1.422], [0.0, 4.015, -1.422], [-6.022, 12.044, 0.0], [-10.037, 12.044, 0.0], [-2.007, 8.029, 0.0], [-6.022, 8.029, 0.0], [2.007, 4.015, 0.0], [-2.007, 4.015, 0.0], [-6.022, 10.037, 1.411], [-10.037, 10.037, 1.411], [-2.007, 6.022, 1.411], [-6.022, 6.022, 1.411], [2.007, 2.007, 1.411], [-2.007, 2.007, 1.411], [-4.015, 10.037, 2.822], [-8.029, 10.037, 2.822], [0.0, 6.022, 2.822], [-4.015, 6.022, 2.822], [-8.029, 14.051, 2.822], [0.0, 2.007, 2.822], [-8.029, 8.029, 4.245], [-8.029, 12.044, 4.245], [-4.015, 4.015, 4.245], [-4.015, 8.029, 4.245], [0.0, 0.0, 4.245], [0.0, 4.015, 4.245], [-6.021, 12.051, 5.668], [-10.037, 12.046, 5.688], [-2.007, 8.036, 5.682], [-6.015, 8.012, 5.69], [2.01, 3.986, 5.701], [-2.016, 4.016, 5.678], [-5.969, 10.047, 7.051], [-2.108, 6.024, 7.07], [-1.951, 2.004, 7.066], [-6.104, 14.046, 7.078], [-5.994, 6.01, 7.116], [-10.013, 14.023, 7.143], [-0.032, 5.956, 8.348], [-8.032, 9.973, 8.366], [-3.972, 9.996, 8.54], [0.028, 1.96, 8.585], [-8.049, 14.166, 8.618], [-4.059, 6.194, 8.635], [-0.155, 7.927, 9.653], [-8.046, 11.943, 9.685], [-7.841, 8.041, 9.835], [0.026, 4.04, 9.839], [-4.216, 8.348, 10.331], [-0.239, 0.282, 10.383], [-5.956, 12.106, 10.986], [-2.073, 3.949, 11.008], [-3.728, 5.869, 11.4], [-7.685, 13.985, 11.408], [-9.581, 11.858, 11.796], [-1.6, 7.717, 11.82], [1.363, 4.579, 11.86], [-6.596, 8.736, 11.875], [-2.17, 10.184, 12.933], [-4.201, 8.116, 12.967], [-7.121, 11.261, 13.008], [-1.214, 5.212, 13.012], [-0.124, 0.209, 13.05], [-9.137, 9.344, 13.042], [1.94, 2.216, 13.049], [0.827, 7.086, 13.077], [-3.703, 5.653, 14.275], [-7.627, 13.77, 14.291], [-4.621, 10.659, 14.336], [-0.606, 2.655, 14.357], [-6.692, 8.665, 14.469], [-9.649, 11.748, 14.491], [-1.658, 7.666, 14.483], [1.382, 4.669, 14.487], [-7.151, 11.184, 15.7], [-1.119, 5.172, 15.704], [-2.158, 10.17, 15.71], [-0.109, 0.178, 15.763], [-4.162, 8.151, 15.72], [1.916, 2.179, 15.743], [-5.158, 13.207, 15.744], [-3.127, 3.168, 15.752], [-9.65, 11.702, 17.136], [1.393, 4.682, 17.129], [-3.648, 5.675, 17.038], [-4.657, 10.684, 17.047], [-7.647, 13.711, 17.056], [-0.612, 2.67, 17.06], [-1.643, 7.676, 17.123], [-6.664, 8.677, 17.131], [-7.146, 11.186, 18.435], [-0.106, 0.156, 18.449], [-1.122, 5.172, 18.417], [-6.159, 6.166, 18.431], [1.899, 2.166, 18.442], [-3.131, 3.178, 18.431], [-4.154, 8.177, 18.434], [-9.162, 9.181, 18.454], [-7.641, 13.705, 19.78], [-0.62, 2.669, 19.775], [-1.645, 7.682, 19.786], [-6.659, 8.684, 19.818], [-9.649, 11.696, 19.814], [1.383, 4.672, 19.787], [-3.65, 5.678, 19.763], [-4.649, 10.691, 19.786], [-9.15, 9.183, 21.18], [1.9, 2.165, 21.138], [-3.136, 3.156, 21.112], [-4.15, 8.177, 21.148], [-0.108, 0.163, 21.148], [-1.137, 5.17, 21.118], [-6.16, 6.176, 21.153], [-7.145, 11.194, 21.162], [-9.647, 11.704, 22.51], [1.39, 4.673, 22.456], [-3.656, 5.669, 22.462], [-4.65, 10.69, 22.491], [-7.642, 13.712, 22.48], [-0.62, 2.668, 22.485], [-1.647, 7.679, 22.467], [-6.663, 8.678, 22.545]]}, "structure_relaxed_in_r2scan": {"lattice_angstrom": [[4.015, 4.015, 0.0], [-12.044, 12.044, 0.0], [1.236, -3.044, 40.693]], "species": ["Al", "Ti", "Al", "Ti", "Al", "Al", "Ti", "Ti", "Al", "Al", "Al", "Al", "Al", "Al", "Al", "Al", "Ti", "Al", "Ga", "Ti", "Ti", "Al", "Ti", "Al", "Ga", "Al", "Ga", "Ga", "Ga", "As", "Al", "Ti", "As", "Ti", "As", "As", "As", "As", "Al", "Al", "Al", "Ga", "Al", "Al", "As", "As", "As", "As", "As", "As", "Ga", "Ga", "Ga", "Ga", "Ga", "Ga", "As", "As", "As", "As", "As", "As", "Al", "Al", "Al", "Al", "Al", "Al", "As", "As", "As", "As", "As", "As", "Ga", "Ga", "Ga", "Ga", "Ga", "Ga", "As", "As", "As", "As", "As", "As", "Al", "Al", "Al", "Al", "Al", "Al", "As", "As", "As", "As", "As", "As", "Ga", "Ga", "Ga", "Ga", "Ga", "Ga", "As", "As", "As", "As", "As", "As", "Al", "Al", "Al", "Al", "Al", "Al", "As", "As", "As", "As", "As", "As", "Ga", "Ga", "Ga", "Ga", "Ga", "Ga", "As", "As", "Ti", "Ti", "As", "As", "As", "As", "Al", "Ti", "Al", "Al", "Al", "Ti", "Ti", "Ti", "Al", "Al", "Al", "Al", "Al", "Al", "Al", "Al", "Ti", "Ti", "Ti", "Ti", "Al", "Al", "Al", "Al", "Al", "Al", "Al", "Al", "Al", "Al", "Al", "Al", "Al", "Al", "Al", "Al", "Ti", "Ti", "Ti", "Ti", "Al", "Al", "Al", "Al", "Al", "Al", "Al", "Al", "Al", "Al", "Al", "Al", "Ti", "Ti", "Ti", "Ti", "Al", "Al", "Al", "Al", "Al", "Al", "Al", "Al"], "cartesian_positions_angstrom": [[-2.36, 8.187, -16.904], [-4.38, 6.188, -16.92], [-1.353, 3.231, -16.861], [0.662, 5.224, -16.89], [-8.384, 14.21, -16.839], [-7.42, 9.206, -16.841], [-5.397, 11.202, -16.858], [-10.408, 12.215, -16.813], [3.11, 4.724, -15.599], [-2.83, 10.68, -15.611], [-4.905, 8.626, -15.598], [0.151, 7.746, -15.582], [-5.891, 13.69, -15.573], [1.158, 2.722, -15.564], [-1.854, 5.73, -15.514], [-7.904, 11.678, -15.5], [-2.353, 8.222, -14.157], [-4.303, 6.175, -14.166], [-5.246, 10.947, -14.173], [-8.315, 14.203, -14.1], [-1.302, 3.282, -14.108], [0.566, 5.388, -14.141], [-7.474, 9.158, -14.07], [-10.368, 12.167, -14.101], [-0.761, 0.818, -13.045], [-2.87, 10.63, -13.005], [-4.7, 8.64, -12.978], [1.125, 2.885, -12.99], [0.198, 7.796, -12.909], [-5.838, 13.596, -12.909], [-7.49, 11.576, -12.76], [-1.87, 5.897, -12.771], [-9.371, 12.806, -11.758], [-7.578, 14.957, -11.535], [-1.922, 8.03, -11.421], [-1.764, 3.917, -11.342], [-6.342, 8.31, -11.248], [2.046, 4.129, -10.995], [-5.943, 13.156, -10.131], [-6.016, 6.117, -9.996], [-1.975, 6.001, -9.914], [-6.081, 10.559, -9.84], [-2.051, 2.134, -9.732], [-9.966, 14.14, -9.739], [-7.857, 14.037, -8.57], [-8.118, 9.983, -8.593], [-4.017, 6.031, -8.552], [-4.0, 10.015, -8.56], [0.018, 1.993, -8.436], [-0.051, 6.061, -8.404], [-8.054, 11.981, -7.143], [-7.992, 8.009, -7.122], [-4.018, 8.041, -7.122], [-7.97, 16.011, -7.071], [-4.053, 4.072, -7.049], [0.027, 4.021, -7.029], [-6.024, 12.03, -5.705], [-10.006, 12.05, -5.651], [-2.038, 8.038, -5.653], [-6.008, 8.03, -5.672], [2.048, 4.007, -5.659], [-2.016, 4.019, -5.662], [-6.022, 10.037, -4.256], [-10.037, 10.037, -4.256], [-2.007, 6.022, -4.256], [-6.022, 6.022, -4.256], [2.007, 2.007, -4.256], [-2.007, 2.007, -4.256], [-4.015, 10.037, -2.844], [-8.029, 10.037, -2.844], [0.0, 6.022, -2.844], [-4.015, 6.022, -2.844], [-8.029, 14.051, -2.844], [0.0, 2.007, -2.844], [-8.029, 8.029, -1.422], [-8.029, 12.044, -1.422], [-4.015, 4.015, -1.422], [-4.015, 8.029, -1.422], [0.0, 0.0, -1.422], [0.0, 4.015, -1.422], [-6.022, 12.044, 0.0], [-10.037, 12.044, 0.0], [-2.007, 8.029, 0.0], [-6.022, 8.029, 0.0], [2.007, 4.015, 0.0], [-2.007, 4.015, 0.0], [-6.022, 10.037, 1.411], [-10.037, 10.037, 1.411], [-2.007, 6.022, 1.411], [-6.022, 6.022, 1.411], [2.007, 2.007, 1.411], [-2.007, 2.007, 1.411], [-4.015, 10.037, 2.822], [-8.029, 10.037, 2.822], [0.0, 6.022, 2.822], [-4.015, 6.022, 2.822], [-8.029, 14.051, 2.822], [0.0, 2.007, 2.822], [-8.029, 8.029, 4.245], [-8.029, 12.044, 4.245], [-4.015, 4.015, 4.245], [-4.015, 8.029, 4.245], [0.0, 0.0, 4.245], [0.0, 4.015, 4.245], [-6.016, 12.046, 5.649], [-10.04, 12.054, 5.665], [-2.006, 8.025, 5.673], [-6.012, 8.012, 5.678], [2.008, 3.989, 5.691], [-2.014, 4.011, 5.666], [-5.95, 10.049, 7.054], [-2.121, 6.011, 7.086], [-1.962, 2.007, 7.073], [-6.073, 14.05, 7.051], [-5.948, 6.004, 7.116], [-10.023, 14.023, 7.137], [-0.032, 5.969, 8.356], [-8.019, 10.034, 8.346], [-3.937, 10.054, 8.513], [0.016, 1.967, 8.588], [-8.021, 14.168, 8.539], [-4.049, 6.248, 8.629], [-0.218, 7.978, 9.639], [-8.01, 11.99, 9.688], [-7.836, 8.117, 9.821], [-0.003, 4.057, 9.871], [-4.068, 8.81, 10.61], [-0.226, 0.172, 10.296], [-5.919, 12.065, 10.997], [-2.126, 3.934, 11.004], [-3.701, 5.945, 11.378], [-7.681, 13.971, 11.455], [-9.571, 11.906, 11.806], [-1.594, 7.611, 11.836], [1.322, 4.58, 11.904], [-6.606, 8.769, 11.868], [-2.251, 10.188, 12.832], [-4.186, 8.098, 12.997], [-7.124, 11.313, 13.026], [-1.191, 5.087, 13.024], [-0.13, 0.199, 13.057], [-9.126, 9.4, 12.995], [1.941, 2.229, 13.028], [0.787, 7.015, 13.027], [-3.713, 5.637, 14.282], [-7.627, 13.77, 14.315], [-4.623, 10.651, 14.354], [-0.62, 2.634, 14.378], [-6.694, 8.646, 14.45], [-9.659, 11.755, 14.488], [-1.678, 7.65, 14.471], [1.377, 4.663, 14.518], [-7.152, 11.182, 15.69], [-1.139, 5.144, 15.704], [-2.16, 10.169, 15.666], [-0.126, 0.167, 15.764], [-4.16, 8.147, 15.715], [1.904, 2.168, 15.731], [-5.166, 13.215, 15.715], [-3.166, 3.16, 15.727], [-9.657, 11.694, 17.121], [1.378, 4.667, 17.135], [-3.651, 5.666, 17.031], [-4.649, 10.679, 17.044], [-7.652, 13.696, 17.055], [-0.629, 2.659, 17.07], [-1.654, 7.673, 17.106], [-6.65, 8.672, 17.107], [-7.149, 11.189, 18.426], [-0.121, 0.155, 18.448], [-1.142, 5.16, 18.42], [-6.164, 6.162, 18.41], [1.89, 2.16, 18.421], [-3.15, 3.161, 18.41], [-4.161, 8.168, 18.416], [-9.158, 9.176, 18.416], [-7.644, 13.693, 19.763], [-0.627, 2.66, 19.766], [-1.651, 7.674, 19.767], [-6.661, 8.676, 19.784], [-9.653, 11.688, 19.789], [1.377, 4.666, 19.779], [-3.655, 5.669, 19.746], [-4.653, 10.682, 19.758], [-9.16, 9.178, 21.135], [1.888, 2.163, 21.116], [-3.144, 3.158, 21.096], [-4.157, 8.175, 21.119], [-0.121, 0.154, 21.132], [-1.14, 5.165, 21.108], [-6.166, 6.17, 21.132], [-7.152, 11.185, 21.141], [-9.655, 11.688, 22.466], [1.385, 4.672, 22.442], [-3.657, 5.666, 22.435], [-4.656, 10.683, 22.449], [-7.642, 13.698, 22.452], [-0.623, 2.659, 22.469], [-1.652, 7.682, 22.443], [-6.666, 8.676, 22.493]]}}], "notes_on_the_results": {"notes": ["in 2 of its 3 cells the two crystals have mixed, so the interface isn't abrupt: the barrier there is that of the mixed layer found, and not of the contact's own crystal and face, and the interface energy includes the heat of that reaction, as far as this thin cell and short search let it go", "the search could add or remove atoms at the chemical potentials given, as if from a reservoir, and the interface energy includes what that gained; had the two crystals been their only source, with pure elements left over or the alloy's proportions shifted, the same cells would give 1.11 J/m², or less if those elements reacted in turn", "along (001) this ordered alloy is a stack of pure planes, and the search tried only three of each face's four endings, so which parent compound's layer meets the contact, and a surplus of up to a plane, may come from that limit or from only a slight preference"]}, "run_times": ["structure search with the learned potential PET-MAD, 6 runs (125 to 200 atoms): 476 to 1,134 s each on 16 vCPUs (AMD EPYC).", "r²SCAN relaxation in our DFT code, 3 runs (125 to 200 atoms): 86 to 361 s each on 16 vCPUs (AMD EPYC).", "r²SCAN single point in our DFT code (126 atoms): 422 s on 16 vCPUs (AMD EPYC).", "r²SCAN single point in our DFT code (125 atoms): 135 s on 16 vCPUs (AMD EPYC).", "r²SCAN single point in our DFT code (200 atoms): 283 s on 60 vCPUs (AMD EPYC)."]}